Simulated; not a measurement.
{"formula": "Ti6Al2C", "space_group": "Fm-3m", "property": "magnetic ground state among collinear orders", "method": {"name": "r²SCAN", "program": "our DFT code", "known_error": "On metals with no moment on V to Ni or in an f shell in our tests, it told rightly whether a magnet has a net moment or is an antiferromagnet in 4 of 7, gave moments to 7 of 18 that have no magnetic order, and made weak magnets' moments several times too large. Its competing phases and elements may have used any of our builds. Put on one zero, their energies agreed within 0.13 meV per atom in nine of ten, but about one magnetic run in fifty ended in another state."}, "notes": ["The moments are spins alone, and a site's is that within a sphere whose radius is about 0.4 of its atom's shortest bond."], "caution": "Some of these results are doubtful; see the notes after them.", "values": {"magnetic_order": "ferromagnetic", "kind_of_order_is_decided_in_this_method": true, "net_moment_μB_per_formula_unit": 2.36, "magnetisation_T": 0.2, "site_moments_μB": {"Ti": 0.21}, "spin_polarisation_at_fermi_level_percent": -66, "list_of_orders": [{"order": "parallel spins", "energy_meV_per_magnetic_atom": 0}, {"order": "spins opposed in none of the Ti–Ti pairs at 2.85 Å and 2/3 at 2.97 Å (0.2 μB on only 2/3 of the Ti)", "energy_meV_per_magnetic_atom": 5.4}, {"order": "spins opposed in none of the Ti–Ti pairs at 2.85 Å and half at 2.97 Å", "energy_meV_per_magnetic_atom": 8.1}, {"order": "spins opposed in half of the Ti–Ti pairs at 2.85 Å and none at 2.97 Å", "energy_meV_per_magnetic_atom": 14.3}]}, "structure": {"cell": {"a": 8.228}, "sites": [["Ti", "24e", 0.2549, 0, 0], ["Al", "8c", 0.25, 0.25, 0.25], ["C", "4a", 0, 0, 0]], "relaxed_in": "r²SCAN", "starting_structure": "a calculated one from the Alexandria database"}, "ground_state": {"method": "r²SCAN", "program": "our DFT code", "energy_above_hull_meV_per_atom": 48}, "repeats": [{"of": "relaxation and ground state", "report": ["VASP relaxed Ti₆Al₂C again in r²SCAN, from our DFT code's structure but with its own starting spins, with VASP's own PAW files and energies of the elements. Our DFT code's values are in brackets.", "It has space group Fm-3m, with a = 8.228 Å (8.228 Å), and no atom shifted by more than 0.002 Å within the cell.", "Formation energy: −0.453 eV per atom (−0.453).", "Volume: 15.47 Å³ per atom (15.47).", "Gap: 0.00 eV (0.00).", "Net moment: 2.40 μB per formula unit (2.36).", "Largest site moment: 0.21 μB (0.21).", "Magnetism: undecided, since the lowest states are too close to rank with confidence. One has opposed spins and no net moment, and the results here are for another, which is ferromagnetic, with a net moment of 2.40 μB per formula unit (μ₀M = 0.201 T). The moments within atomic spheres, whose radii are about 0.4 of each atom's shortest bond and so grow with it, are Ti 0.21 μB. DFT often gives a metal weak moments that the real one lacks, so these may not be real.", "This is the lowest state found from ten collinear starts. On the structure relaxed from parallel spins, rougher runs with fewer k-points give the states these energies in meV per Ti, by the share of Ti–Ti pairs that are opposed: parallel, 0; none at 2.85 Å, 2/3 at 2.96 Å and none at 4.19 Å (0.2 μB on only 2/3 of the Ti), +5.2; none at 2.85 Å, half at 2.96 Å and none at 4.19 Å (0.2 μB on only 2/3 of the Ti), +5.3; none at 2.85 Å, half at 2.96 Å and all at 4.19 Å, +7.9. With each relaxed and with the full k-points, the best other state lies 4.2 meV per Ti higher. The list leaves out further states, from +14.2 up."], "run_times": {"this_calculation": ["VASP, r²SCAN single point, 12 runs: from 2.4 min (9 atoms, 6×6×6 k-mesh, light settings) to 32 min (18 atoms, 108 k-points, spin-polarised, light settings) on 4 vCPUs, summing to 2.6 h.", "VASP, r²SCAN single point, 2 runs (18 atoms, spin-polarised): 12 min (216 k-points) and 17 min (108 k-points, light settings) on 16 vCPUs.", "The learned potential PET-OMat, finite-difference Hessian to precondition DFT's relaxation, 2 runs: 8 s (9 atoms) and 12 s (18 atoms) on 4 vCPUs (AMD EPYC).", "VASP, r²SCAN relaxation, 2 runs (spin-polarised, 2 steps): 3.2 min (9 atoms, 5×5×5 k-mesh) and 23 min (18 atoms, 216 k-points) on 16 vCPUs (Intel Xeon).", "VASP, r²SCAN single point with band energies (9 atoms, 432 k-points, bands at 47 k-points, spin-polarised): 4.8 min on 16 vCPUs (AMD EPYC).", "Together these used 26 vCPU-hours."]}}], "notes_on_the_results": {"notes": ["By their coarse meshes of k-points, the list's energies can be several meV off.", "The polarisation is averaged over about 0.1 eV, and is negative since it favours the minority spin.", "DFT often gives a metal weak moments that the real one lacks, so this one's may not be real.", "This is the lowest state found from ten collinear starts. The list's distances and energies, per Ti, are from rougher runs with fewer k-points, on the structure relaxed from parallel spins. With the two compared states relaxed and with the full k-points, the best other state lies 4.4 meV per Ti higher. The list leaves out the state without moments, which lies at +20."]}}